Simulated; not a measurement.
{"formula": "Ca2Au3Ga", "space_group": "Pmm2", "property": "electric field gradients and quadrupole couplings", "method": {"name": "r²SCAN", "program": "dft", "known_error": "These runs use's own PAW data, which differ from the ground state's."}, "notes": ["The gradients are for atoms at rest. Vzz is the tensor's principal value of largest size. A coupling is the size of eQVzz/h, for the isotope's tabulated quadrupole moment Q (Stone, IAEA, INDC(NDS)-0833, 2021). A site's number counts its element's sites in the structure's order.", "Spin–orbit coupling is left out, which can move the gradients at and beside Au. In our tests it moved some heavy elements' by next to nothing, and Bi's in Bi₂Se₃ by over half."], "caution": "Some of these results are doubtful; see the notes after them.", "structure": {"cell": {"a": 3.658, "b": 4.564, "c": 8.003}, "sites": [["Ca", "1a", 0, 0, 0], ["Ca", "1b", 0, 0.5, 0.4739], ["Au", "1c", 0.5, 0, 0.3277], ["Au", "1c", 0.5, 0, 0.6737], ["Au", "1d", 0.5, 0.5, 0.1304], ["Ga", "1d", 0.5, 0.5, 0.8107]], "relaxed_in": "r²SCAN", "starting_structure": "a calculated one from the Alexandria database"}, "values": {"sites": {"Ca1": {"Vzz_1e21_V_per_m2": -0.58, "asymmetry": 0.59, "isotope": "43Ca", "quadrupole_coupling_size_MHz": 0.571, "highest_NQR_line_MHz": 0.118}, "Ca2": {"Vzz_1e21_V_per_m2": -0.74, "asymmetry": 0.42, "isotope": "43Ca", "quadrupole_coupling_size_MHz": 0.728, "highest_NQR_line_MHz": 0.153}, "Au1": {"Vzz_1e21_V_per_m2": 31.3, "asymmetry": 0.08, "Vzz_axis": "along a", "isotope": "197Au", "quadrupole_coupling_size_MHz": 414, "highest_NQR_line_MHz": 207}, "Au2": {"Vzz_1e21_V_per_m2": 31.9, "asymmetry": 0.54, "Vzz_axis": "along a", "isotope": "197Au", "quadrupole_coupling_size_MHz": 422, "highest_NQR_line_MHz": 221}, "Au3": {"Vzz_1e21_V_per_m2": 30.4, "asymmetry": 0.79, "Vzz_axis": "along a", "isotope": "197Au", "quadrupole_coupling_size_MHz": 403, "highest_NQR_line_MHz": 221}, "Ga": {"Vzz_1e21_V_per_m2": 12.8, "asymmetry": 0.09, "isotope": "69Ga", "quadrupole_coupling_size_MHz": 52.8, "highest_NQR_line_MHz": 26.5}}}, "ground_state": {"method": "r²SCAN", "program": "dft", "energy_above_hull_meV_per_atom": 17, "magnetic_order": "none"}, "notes_on_the_results": {"notes": ["By Löwdin's projections in the DFT code, Au1's d orbitals hold 9.73 electrons, and dxy + dx²−y² − (dxz + dyz)/2 − dz² is −0.03, with z along the axis of Vzz; Au2's d orbitals hold 9.66 electrons, and dxy + dx²−y² − (dxz + dyz)/2 − dz² is −0.08, with z along the axis of Vzz; Au3's d orbitals hold 9.68 electrons, and dxy + dx²−y² − (dxz + dyz)/2 − dz² is −0.05, with z along the axis of Vzz. These counts move charge from anions to cations, so they compare only between sites with like neighbours, and to about 0.03 electron. A positive imbalance makes Vzz more positive, but uneven p orbitals, which aren't counted, often outweigh it.", "The gradient at Au1, Au2 and Au3 is less sure than the known error says. Those of linear gold(I) were 11 to 38% too small, and those of square-planar gold(III) up to 1.9 mm/s off, most of all where the measured one is near zero.", "At Ca1, Ca2 and Ga, a coarser mesh of k-points may change the gradient by up to a quarter, or by 0.04 × 10²¹ V/m² where it is small.", "The remaining notes are on the crystal's structure and ground state.", "Another structure of this formula, one built by analogy with a form of Ca₂Au₃Zn, in space group Cm, lies 15 meV per atom below the crystal."]}, "run_times": {"this_property": ["r²SCAN single point with electric field gradients (6 atoms, 2,912 k-points): 1.8 min on 4 vCPUs (Intel Xeon).", "r²SCAN single point with electric field gradients on a coarser k-mesh as a check (6 atoms, 1,404 k-points): 82 s on 4 vCPUs (Intel Xeon).", "r²SCAN single point (6 atoms, 660 k-points): 39 s on 4 vCPUs (AMD EPYC).", "Together these used 15 vCPU-minutes."]}}